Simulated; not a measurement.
{"formula": "Na3PrTm2S6", "space_group": "C2/m", "property": "band gap", "method": {"name": "HSE06, without phonons or spin–orbit coupling", "program": "our DFT code", "known_error": "In our tests on six semiconductors with 4f electrons in the core, HSE06's gap was narrower than the measured one, mostly an edge of absorption, by 0.35 eV on average and by up to 0.6."}, "notes": ["Real 4f levels can lie within the gap, and absorb light below it.", "Coordinates of k are in the reciprocal axes of the conventional cell.", "The remaining notes are on the crystal's structure and ground state.", "Pr and Tm are calculated as trivalent, with their 4f electrons held in the core, so those moments and levels are left out. Their PAW files are pslibrary's, regenerated with an added f projector that was set by agreement with VASP.", "Tm's empty 4f level may really lie below the conduction band, and narrow the gap."], "structure": {"cell": {"a": 6.922, "b": 11.994, "c": 7.017, "beta": 109.26}, "sites": [["Na", "2a", 0, 0, 0], ["Na", "4g", 0, 0.3342, 0], ["Pr", "2d", 0, 0.5, 0.5], ["Tm", "4h", 0, 0.1669, 0.5], ["S", "4i", 0.2289, 0, 0.7297], ["S", "8j", 0.2502, 0.3262, 0.7283]], "relaxed_in": "r²SCAN", "starting_structure": "a calculated one from the Alexandria database"}, "values": {"band_gap_eV": 3.19, "gap_type": "indirect", "valence_top_at": "Γ", "conduction_bottom_at": "zone-boundary point k = (0, 1, 0)", "least_direct_gap_eV": 3.55, "least_direct_gap_at": "zone-boundary point k = (0.5, 0.5, −0.5)"}, "ground_state": {"method": "r²SCAN", "program": "our DFT code", "energy_above_hull_meV_per_atom": 9, "band_gap_eV": 2.66, "magnetic_order_without_4f_moments": "none"}, "run_times": {"this_property": ["Our DFT code, HSE06 single point with band energies (12 atoms, 36 k-points, bands at 3 k-points): 2.0 min on 16 vCPUs (Intel Xeon)."]}}